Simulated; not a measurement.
{"formula": "BaCo2Si2O7", "space_group": "C2/c", "property": "dielectric response", "method": {"name": "r²SCAN+U (U = 2.3 eV on Co) finite displacements for the vibrations and the Born charges, by forces and Berry phases, and HSE06 perturbation theory for the electronic permittivity, at 0 K, in its magnetic order", "program": "dft", "known_error": "In our tests of this method on magnetic insulators in which HSE06 gave a value, most of them with a U, the electronic permittivity was typically 5% from the measured one (12 crystals, whose mean errors reached 10%), and the static one typically 7% (15, many measured at room temperature, whose mean errors reached 21%)."}, "notes": ["Perturbation theory here doesn't take r²SCAN with spin, so the electronic permittivity is HSE06's, on the same structure.", "The indices and the reflectance, at normal incidence, hold well below the gap and above the vibrations, and the polarisability is by Clausius and Mossotti's relation. A single permittivity is a mean over directions, and the single index and the reflectance follow from the mean electronic permittivity. The principal indices are listed lowest first, and the birefringence is their spread.", "Tensors have x along a and y in the plane of a and b, and a Born tensor is that of the atom at its site's listed position, with a row for each direction of the field. An element's sites are numbered in the structure's order.", "The listed frequencies are harmonic, at Γ and transverse, with each degenerate set given once. Stability away from Γ wasn't calculated.", "The remaining notes are on the crystal's structure and ground state.", "In our tests on oxides, the gap in r²SCAN with a U missed measured ones by 0.5 eV on average, and was about as often too wide as too narrow.", "r²SCAN+U can choose the wrong magnetic order, or give one to a crystal that really has none."], "values": {"static_permittivity": 9.27, "electronic_permittivity": 3.03, "ionic_permittivity": 6.24, "refractive_index": 1.74, "principal_refractive_indices": [1.726, 1.742, 1.753], "birefringence": 0.027, "reflectance_below_the_gap": 0.073, "electronic_polarisability_Å3_per_formula_unit": 15.4, "static_permittivity_tensor": [[10.9, 0, -0.59], [0, 8.93, 0], [-0.59, 0, 7.97]], "electronic_permittivity_tensor": [[2.98, 0, 0], [0, 3.04, 0], [0, 0, 3.07]], "born_charges_e": [{"site": "Ba", "mean": 2.74, "tensor": [[2.49, 0.03, 0.01], [0, 2.81, 0.07], [0.02, 0.06, 2.93]]}, {"site": "Co1", "mean": 2.16, "tensor": [[2.18, 0, -0.12], [0, 1.99, 0], [-0.07, 0, 2.33]]}, {"site": "Co2", "mean": 2.03, "tensor": [[2.03, 0, -0.1], [0, 1.96, 0], [0.18, 0, 2.08]]}, {"site": "Co3", "mean": 2.08, "tensor": [[2.05, 0.18, 0.02], [0.11, 2.03, 0], [-0.1, 0.07, 2.15]]}, {"site": "Si1", "mean": 3.13, "tensor": [[3.02, 0.23, 0.09], [0.06, 3.3, 0.17], [0.12, 0.16, 3.08]]}, {"site": "Si2", "mean": 3.16, "tensor": [[3.14, 0.29, 0.02], [-0.1, 3.37, -0.23], [-0.1, -0.17, 2.98]]}, {"site": "O1", "mean": -1.86, "tensor": [[-1.75, 0.4, 0.16], [0.33, -1.89, -0.07], [0.16, -0.1, -1.93]]}, {"site": "O2", "mean": -1.85, "tensor": [[-1.69, -0.66, -0.16], [-0.57, -1.75, -0.05], [-0.15, -0.11, -2.11]]}, {"site": "O3", "mean": -1.94, "tensor": [[-1.79, 0.12, -0.04], [0.18, -2.88, 0.12], [-0.03, 0.09, -1.14]]}, {"site": "O4", "mean": -1.91, "tensor": [[-2.02, 0.18, 0.43], [0.27, -1.73, 0.01], [0.46, 0.03, -1.98]]}, {"site": "O5", "mean": -1.89, "tensor": [[-1.96, 0.24, -0.48], [0.23, -1.65, 0.06], [-0.5, 0.08, -2.07]]}, {"site": "O6", "mean": -1.89, "tensor": [[-1.82, 0.12, -0.32], [0.14, -1.76, -0.04], [-0.29, -0.06, -2.07]]}, {"site": "O7", "mean": -1.88, "tensor": [[-1.78, 0.02, 0.37], [0.03, -1.83, -0.09], [0.35, -0.14, -2.03]]}], "infrared_active_frequencies_cm-1": [60, 76, 79, 89, 94, 99, 106, 111, 112, 120, 124, 138, 140, 147, 152, 156, 173, 174, 186, 197, 199, 205, 231, 245, 255, 262, 266, 271, 281, 300, 304, 320, 331, 339, 343, 398, 407, 417, 426, 441, 447, 450, 452, 471, 482, 490, 501, 522, 533, 543, 574, 587, 596, 697, 702, 847, 850, 893, 901, 908, 919, 922, 936, 940, 961, 965, 969, 971, 1022], "permittivity_that_each_adds": [0.01, 0.0, 1.25, 0.11, 0.0, 0.23, 0.25, 0.55, 0.01, 0.02, 0.07, 0.01, 0.52, 0.07, 0.18, 0.0, 0.19, 0.16, 0.17, 0.22, 0.03, 0.0, 0.07, 0.06, 0.1, 0.0, 0.06, 0.17, 0.03, 0.12, 0.02, 0.03, 0.0, 0.11, 0.0, 0.03, 0.03, 0.05, 0.05, 0.08, 0.07, 0.0, 0.02, 0.0, 0.18, 0.06, 0.03, 0.03, 0.03, 0.13, 0.0, 0.01, 0.01, 0.03, 0.0, 0.02, 0.08, 0.03, 0.0, 0.09, 0.01, 0.11, 0.06, 0.01, 0.0, 0.07, 0.03, 0.02, 0.0], "other_optical_frequencies_cm-1": [57, 62, 72, 74, 76, 82, 94, 95, 105, 118, 120, 120, 126, 133, 135, 147, 148, 161, 169, 170, 177, 182, 195, 210, 226, 227, 239, 248, 260, 262, 281, 291, 300, 300, 321, 323, 338, 352, 396, 406, 415, 421, 443, 449, 456, 456, 474, 476, 504, 512, 522, 535, 572, 579, 582, 590, 701, 705, 846, 848, 891, 900, 920, 922, 930, 934, 938, 944, 951, 959, 1010, 1016], "highest_polar_longitudinal_frequency_cm-1": 1037}, "structure": {"cell": {"a": 7.246, "b": 12.814, "c": 13.745, "beta": 90.22}, "sites": [["Ba", "8f", 0.1982, 0.0185, 0.1222], ["Co", "4e", 0, 0.229, 0.25], ["Co", "4e", 0, 0.7728, 0.25], ["Co", "8f", 0.0315, 0.2294, 0.5105], ["Si", "8f", 0.1765, 0.3938, 0.6186], ["Si", "8f", 0.2097, 0.3773, 0.134], ["O", "8f", 0.0043, 0.3185, 0.8668], ["O", "8f", 0.0726, 0.2786, 0.1156], ["O", "8f", 0.0879, 0.4867, 0.1221], ["O", "8f", 0.1238, 0.111, 0.9436], ["O", "8f", 0.1692, 0.1153, 0.2977], ["O", "8f", 0.219, 0.1357, 0.7544], ["O", "8f", 0.2494, 0.1357, 0.489]], "relaxed_in": "r²SCAN+U (U = 2.3 eV on Co)", "starting_structure": "a measured one from the Crystallography Open Database"}, "ground_state": {"method": "r²SCAN+U", "program": "dft", "energy_above_hull_meV_per_atom": 0, "magnetic_order": "ferrimagnetic"}, "notes_on_the_results": {"notes": ["Of the 6.24 that the ions add to the mean permittivity, 1.25 comes from the vibration at 79 cm⁻¹ (kinetic energy 62% Ba, 17% O and 16% Co), 0.55 from that at 111 cm⁻¹ (68% Ba and 19% O) and 0.52 from that at 140 cm⁻¹ (41% Co, 39% O and 17% Ba). The polar vibrations' mean frequency, weighted by what each adds and taken over inverse squares, is 126 cm⁻¹.", "The lowest optical vibration's kinetic energy is 68% Ba, 14% Co and 13% O, and the highest one's 58% O and 42% Si.", "The structure's symmetry forbids piezoelectricity.", "For comparison, the crystal was relaxed again and calculated wholly in PBEsol, with a U of 3.32 eV on Co. Its volume there is 1.4% smaller. Its gap on the k-mesh is then 2.78 eV. That gives a mean electronic permittivity of 3.48 and a static one of 10.3, with the lowest vibration at 55 cm⁻¹. That relaxation, and any run in PBEsol with phonons or Berry phases, count in this record's times, but not in its values.", "The remaining notes are on the crystal's structure and ground state.", "Its opposed Co moments are equal, as in an antiferromagnet, and it counts as ferrimagnetic only because no symmetry relates their sites."]}, "run_times": {"this_property": ["r²SCAN+U finite-difference Γ-point phonons with their ground state (48 atoms, 16 k-points, spin-polarised): 50 min on 16 vCPUs (Intel Xeon).", "r²SCAN+U single point with Berry-phase polarisation, 73 runs (48 atoms, 32 k-points, spin-polarised): 37 s to 1.9 min each on 16 vCPUs, summing to 85 min.", "HSE06 single point (48 atoms, 4 k-points, spin-polarised): 7.5 min on 16 vCPUs (Intel Xeon).", "HSE06 DFPT permittivity and Born charges with their ground state (48 atoms, 4 k-points, further k-points of its own for the field's response, spin-polarised): 10 min on 32 vCPUs (Intel Xeon).", "PBEsol+U single point, 3 runs (48 atoms, spin-polarised): from 37 s (16 k-points) to 1.9 min (60 k-points) on 4 vCPUs, summing to 3.2 min.", "PBEsol+U search for the lowest filling of the orbitals (48 atoms, 4 k-points, spin-polarised, light settings): 3.7 min on 4 vCPUs (Intel Xeon 6975P-C).", "PBEsol+U relaxation (48 atoms, 16 k-points, spin-polarised, 6 steps): 26 s on 16 vCPUs (AMD EPYC).", "PBEsol+U single point with band energies (48 atoms, 60 k-points, bands at 58 k-points, spin-polarised): 5 s on one H100 GPU.", "PBEsol+U single point with band energies (48 atoms, 60 k-points, bands at 39 k-points, spin-polarised): 60 s on 16 vCPUs (AMD EPYC).", "PBEsol+U DFPT Γ-point phonons, permittivity and Born charges with their ground state (48 atoms, 30 k-points, spin-polarised): 8.3 h on 16 vCPUs (Intel Xeon).", "Together these used 177 vCPU-hours and 5 s of an H100."]}}